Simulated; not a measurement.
{"formula": "Sr2As6O11", "space_group": "P1", "property": "large polarons", "method": {"name": "r²SCAN, by Fröhlich's model and Feynman's solution of it, from the band masses, the Born charges and the vibrations at Γ", "program": "dft", "known_error": "In our tests on six simple semiconductors and halides, the electrons' coupling lay within 20% of the value that follows from measurements in five (listed by Devreese, arXiv:cond-mat/0004497) and was half of it in CuCl (whose measured phonon we took from memory), and holes, edges of d or f bands and compounds of Pb, Bi or Po weren't tested."}, "notes": ["Spin–orbit coupling is left out. Where an edge is made of the levels of As, other than s levels, it can change that carrier's mass severalfold, and the other values change with the mass.", "Masses are in electron masses, at the polar phonons' energy from each band edge, and α is the Fröhlich coupling. The model leaves out short-range forces, which can trap a carrier whatever its α.", "Here k is in the reciprocal vectors of the cell that is given.", "The remaining notes are on the crystal's structure and ground state.", "The gap in r²SCAN is typically 20 to 30% too narrow, by our tests."], "values": {"electron_frohlich_coupling": 5.88, "electron_polaron_binding_meV": null, "electron_polaron_mass_m_e": null, "hole_frohlich_coupling": 5.6, "hole_polaron_binding_meV": null, "hole_polaron_mass_m_e": null, "mean_longitudinal_polar_phonon_meV": 45}, "structure": {"cell": {"a": 5.206, "b": 6.895, "c": 8.998, "alpha": 70.06, "beta": 84.93, "gamma": 82.23}, "sites": [["Sr", "1a", 0, 0, 0], ["Sr", "1a", 0.4536, 0.6241, 0.8458], ["As", "1a", 0.0386, 0.9151, 0.5452], ["As", "1a", 0.4752, 0.7053, 0.3458], ["As", "1a", 0.4963, 0.1886, 0.2569], ["As", "1a", 0.5069, 0.1588, 0.7162], ["As", "1a", 0.9704, 0.4447, 0.1708], ["As", "1a", 0.979, 0.4305, 0.6253], ["O", "1a", 0.0127, 0.6357, 0.9973], ["O", "1a", 0.1131, 0.9737, 0.7042], ["O", "1a", 0.2036, 0.7481, 0.2474], ["O", "1a", 0.2275, 0.2472, 0.1308], ["O", "1a", 0.233, 0.3357, 0.7656], ["O", "1a", 0.3563, 0.773, 0.5235], ["O", "1a", 0.5166, 0.9645, 0.893], ["O", "1a", 0.6258, 0.9482, 0.2361], ["O", "1a", 0.7089, 0.3353, 0.1018], ["O", "1a", 0.7331, 0.3168, 0.7689], ["O", "1a", 0.8899, 0.6741, 0.6577]], "relaxed_in": "r²SCAN", "starting_structure": "a guess, made by putting other elements into another crystal's structure, and relaxing or resizing it with learned potentials"}, "ground_state": {"method": "r²SCAN", "program": "dft", "energy_above_hull_meV_per_atom": 5, "magnetic_order": "none"}, "notes_on_the_results": {"notes": ["ε∞ is 3.67 and ε₀ is 11.1, and 1/ε∞ − 1/ε₀, as a mean over directions, is 0.180. The longitudinal polar modes that screen most lie between 14 and 94 meV. One mean stands for them only roughly.", "Electrons, at Γ: the conductivity mass is 2.4, and α uses ⟨√m⟩² = 2.9. Summed over the polar modes, α is 5.88, and with a mean phonon of 44 meV the length √(ħ/2mω) is 5.4 Å. The polaron is bound by 287 meV, and its mass is 29. With the band's anisotropy, the coupling is taken to add to the polaron's mass as α = 6.78 would in a round band. By direction and band, the masses run from about 1.4 to 11 or more, so one mass stands for them only roughly. The polaron's binding and mass count as no value, since so strongly coupled a carrier may well trap itself and hop, which a large polaron's model doesn't describe.", "Holes, at the zone-boundary point k = (0.5, 0, 0): the conductivity mass is 2.5, and α uses ⟨√m⟩² = 2.7. Summed over the polar modes, α is 5.60, and with a mean phonon of 44 meV the length √(ħ/2mω) is 5.7 Å. The polaron is bound by 273 meV, and its mass is 17. By direction and band, the masses run from about 1.7 to 5.1 or more, so one mass stands for them only roughly. The polaron's binding and mass count as no value, since so strongly coupled a carrier may well trap itself and hop, which a large polaron's model doesn't describe."]}, "run_times": {"this_property": ["r²SCAN DFPT Γ-point phonons, permittivity and Born charges with their ground state (19 atoms, 36 k-points, further k-points of its own for the field's response): 56 s on 16 vCPUs (AMD EPYC).", "r²SCAN single point with band energies, 2 runs (19 atoms, 36 k-points, bands at 189 k-points): 17 to 18 s each on 16 vCPUs (AMD EPYC).", "Together these used 24 vCPU-minutes."]}}